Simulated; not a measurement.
{"formula": "LaIrSb", "space_group": "I4_1md", "property": "orbital make-up of the electronic states", "method": {"name": "r²SCAN+rVV10, with Löwdin's projections of the states", "program": "our DFT code", "known_error": "In our tests on 61 crystals, our DFT code and VASP agreed within 0.05 eV on a centre and 1 point on a share nine times in ten, but another choice of orbitals often changes a share by 10 to 60% of itself, and typically moves a centre by 0.1 eV, or by 0.3 for an early metal's d and 0.7 for a metal's p."}, "notes": ["Our DFT code projects the states on free atoms' orbitals, made orthogonal by Löwdin's method, and our own script averages over energy, so counts and shares are approximate.", "A shell's centre is the mean energy of the middle 80% of its filled states, over all its element's atoms, and its marks are the means around their 10% and 90% points. Its count includes its share of the bonds, so a formally empty shell has one too.", "Energies are from the Fermi level, and states are counted down to −12 eV, or −17 for La 5d, Sb 5s and Sb 5p. A shell may have gaps between its marks, so its centre is a mean and needn't be a level. Weight in a distant band can pull a mark far out, and the centre too.", "Densities of states are of both spins, and are converged to about 5%, except beside narrow peaks and in dips. Those at the Fermi level are averaged over about 0.1 eV, so beside a steep edge they take in its tail.", "The rest of the states lies in shells that aren't named, such as most elements' outer s, or in no orbital, as between the atoms. Most metals' empty p shells aren't projected on, so their neighbours' counts and shares take in part of that weight.", "The d shell of La is wide enough to take in part of the neighbours' states, so its weight in the filled states and at the Fermi level can be too high.", "The f shell of La is empty in the free atom, so its count is mixed in from other states, and its weight in the filled states and at the Fermi level depends much on the projection.", "These states are calculated without spin–orbit coupling, which would split Ir 5d and Sb 5p."], "caution": "The crystal's structure or ground state is in some doubt; see the notes after the results.", "structure": {"cell": {"a": 4.266, "c": 16.421}, "sites": [["La", "4a", 0, 0, 0], ["Ir", "4a", 0, 0, 0.4331], ["Sb", "4a", 0, 0, 0.591]], "relaxed_in": "r²SCAN+rVV10", "starting_structure": "a calculated one from the Alexandria database"}, "values": {"filled_shells": {"La 5d": {"electrons_per_atom": 2.0, "centre_eV": -2.6, "lower_mark_eV": null, "upper_mark_eV": -0.5}, "La 4f": {"electrons_per_atom": 0.2, "centre_eV": -1.56, "lower_mark_eV": -4.1, "upper_mark_eV": -0.3}, "Ir 5d": {"electrons_per_atom": 8.2, "centre_eV": -2.27, "lower_mark_eV": -4.2, "upper_mark_eV": -0.8}, "Sb 5s": {"electrons_per_atom": 1.5, "centre_eV": -9.95, "lower_mark_eV": -10.4, "upper_mark_eV": -6.7}, "Sb 5p": {"electrons_per_atom": 3.5, "centre_eV": -3.3, "lower_mark_eV": -5.3, "upper_mark_eV": -0.6}}, "states_at_the_fermi_level_per_eV_per_atom": 0.45, "mean_states_per_eV_per_atom_in_ranges_from_the_fermi_level": {"−1.5 to 0 eV": 0.79, "−0.3 to 0 eV": 0.53, "0 to 0.3 eV": 0.35, "0 to 1.5 eV": 0.51}, "shares_at_the_fermi_level_percent": {"Ir 5d": 36, "Sb 5p": 26, "La 5d": 22, "La 4f": 6, "Sb 5s": 2, "the rest": 8}, "states_at_the_fermi_level_per_eV_per_atom_of_its_element": {"La 5d": 0.3, "La 4f": 0.074, "Ir 5d": 0.48, "Sb 5s": 0.026, "Sb 5p": 0.35}}, "ground_state": {"method": "r²SCAN+rVV10", "program": "our DFT code", "energy_above_hull_meV_per_atom": 69, "magnetic_order": "none"}, "notes_on_the_results": {"notes": ["Part of La 5d lies far down, among the s bands, which pull its lower mark down to −7.4 eV, so that isn't given as a value.", "Within 1.5 eV of the Fermi level the density of states, per eV and atom and averaged over about 0.1 eV, is highest (1.14) at −0.70 eV. It stays above half of that from −2.68 to −0.23 eV, which reaches beyond those 1.5 eV. Within 1.5 eV of the Fermi level it is lowest (0.33) at +0.20 eV.", "The remaining notes are on the crystal's structure and ground state.", "Another structure of this formula, one from the Materials Project in space group Pnma, lies 35 meV per atom below the crystal."]}, "run_times": {"this_property": ["Our DFT code, r²SCAN+rVV10 single point with density of states (6 atoms, 9×9×9 k-mesh, 16×16×16 k-mesh for the density of states): 57 s on 16 vCPUs (Intel Xeon)."]}}